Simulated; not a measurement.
{"formula": "MnInO3", "space_group": "P2_1/m", "property": "effective masses", "method": {"name": "r²SCAN+U without spin–orbit coupling or phonons, as the bare bands' conductivity masses, averaged over each edge's carriers at 300 K", "program": "The DFT code and BoltzTraP2 26.3.1", "known_error": "We have no test on magnets, whose masses depend strongly on the functional and the U."}, "notes": ["A carrier's mass is the harmonic mean over directions.", "The distance to the next band is the least at one k-point, among the states within 0.1 eV of the edge.", "Spin–orbit coupling on its heavy atoms can change the masses markedly.", "The moments are held in their order, which a real crystal may have lost at 300 K. Another order, even of nearly the same energy, can halve or double a heavy mass.", "These masses can depend strongly on the U, and with the same U two codes differed by a quarter in one of our tests. Real carriers in such a crystal may hop as small polarons, which are left out.", "Coordinates of k are in the reciprocal axes of the conventional cell.", "The remaining notes are on the crystal's structure and ground state.", "Another structure of this formula, one from the Materials Project in space group P6_3cm, lies 65 meV per atom below the crystal.", "In our tests on oxides, the gap in r²SCAN with a U missed measured ones by 0.5 eV on average, and was about as often too wide as too narrow.", "r²SCAN+U can choose the wrong magnetic order, or give one to a crystal that really has none."], "caution": "Some of these results are doubtful; see the notes after them.", "values": {"electron_mass_mₑ": 0.52, "electron_masses_by_direction_mₑ": {"along b": 0.42, "at 6° from the normal to the ab plane": 0.43, "at 6° from a": 0.99}, "electron_density_of_states_mass_mₑ": 0.53, "effective_density_of_conduction_states_at_300_K_per_cm3": 9.5e+18, "conduction_bottom_at": "Γ", "distance_to_the_next_conduction_band_of_its_spin_eV": 0.8, "hole_mass_mₑ": 2.6, "hole_masses_by_direction_mₑ": {"at 5° from the normal to the bc plane": 1.1, "along b": 5.4, "at 5° from c": 12}, "hole_density_of_states_mass_mₑ": 7.9, "effective_density_of_valence_states_at_300_K_per_cm3": 5.6e+20, "valence_top_at": "near k = (0.5, 0.32, 0)", "distance_to_the_next_valence_band_of_its_spin_eV": 0.0}, "structure": {"cell": {"a": 5.64, "b": 3.634, "c": 5.953, "beta": 104.39}, "sites": [["Mn", "2e", 0.2233, 0.25, 0.4951], ["In", "2e", 0.7538, 0.25, 0.0282], ["O", "2e", 0.1452, 0.25, 0.1627], ["O", "2e", 0.3804, 0.25, 0.8228], ["O", "2e", 0.8222, 0.25, 0.4799]], "relaxed_in": "r²SCAN+U (U = 1.7 eV on Mn)", "starting_structure": "a calculated one from the Alexandria database"}, "ground_state": {"method": "r²SCAN+U", "program": "dft", "energy_above_hull_meV_per_atom": 66, "magnetic_order": "antiferromagnetic"}, "notes_on_the_results": {"notes": ["The gap of these bands, 1.60 eV, is well under HSE06's, 2.76, but HSE06 can overstate the gaps of such compounds, so either may be the nearer."]}, "run_times": {"this_property": ["r²SCAN+U single point with band energies, 6 runs (10 atoms, 320 k-points, spin-polarised): from 14 s (bands at 1 k-point) to 41 s (bands at 302 k-points) on 16 vCPUs (Intel Xeon), summing to 3.1 min.", "BoltzTraP2, band interpolation and Boltzmann transport (10 atoms, 8 bands, 657 irreducible k-points): 9 s on 4 vCPUs (AMD EPYC).", "Together these used 50 vCPU-minutes."]}}